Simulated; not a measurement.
{"formula": "AgVP2S6", "space_group": "P2/c", "property": "band gap", "method": {"name": "HSE06, without phonons or spin–orbit coupling", "program": "dft", "known_error": "In our tests on 44 magnetic insulators of 3d metals, HSE06 missed the measured gap, mostly an edge of absorption, by 0.7 eV on average, and was usually too wide."}, "notes": ["HSE06 can open a false gap in a magnetic chalcogenide, pnictide or intermetallic compound of V, Cr, Fe, Co or Ni that is really a metal, or make a real gap far too wide: in one of our tests three times the measured one.", "Coordinates of k are in the reciprocal axes of the conventional cell.", "The remaining notes are on the crystal's structure and ground state.", "r²SCAN+rVV10 can choose the wrong magnetic order, or give one to a crystal that really has none."], "caution": "The crystal's structure or ground state is in some doubt; see the notes after the results.", "values": {"band_gap_eV": 1.53, "gap_type": "indirect", "valence_top_at": "zone-boundary point k = (0.5, 0.5, 0)", "conduction_bottom_at": "Γ", "least_direct_gap_eV": 1.59, "least_direct_gap_at": "Γ"}, "structure": {"cell": {"a": 6.767, "b": 10.647, "c": 5.929, "beta": 106.62}, "sites": [["Ag", "2e", 0, 0.0641, 0.25], ["V", "2e", 0, 0.4183, 0.25], ["P", "4g", 0.1705, 0.2529, 0.8003], ["S", "4g", 0.2284, 0.421, 0.991], ["S", "4g", 0.2402, 0.2694, 0.4882], ["S", "4g", 0.2826, 0.1023, 0.9851]], "relaxed_in": "r²SCAN+rVV10", "starting_structure": "a measured one from the Crystallography Open Database"}, "ground_state": {"method": "r²SCAN+rVV10", "program": "dft", "energy_above_hull_meV_per_atom": 0, "band_gap_eV": 0.45, "magnetic_order": "antiferromagnetic"}, "notes_on_the_results": {"notes": ["The remaining notes are on the crystal's structure and ground state.", "Against the structure on which the magnetic orders were first compared, the lowest one's relaxation strains the crystal by up to 1.5% and shifts atoms by up to 0.13 Å."]}, "run_times": {"this_property": ["HSE06 single point with band energies (20 atoms, 18 k-points, bands at 5 k-points, spin-polarised): 4.5 min on 16 vCPUs (AMD EPYC)."]}}